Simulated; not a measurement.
{"material": "BaIr2P2", "space_group": "I4/mmm (139)", "method": "Plane-wave PAW DFT in our DFT code, on a perfect, fully ordered crystal, which may really be disordered, or stable only at another pressure or temperature. The main method, r²SCAN, relaxed it at 0 K within its space group, and searched its primitive cell for a lower electronic or magnetic state. Its Fermi surface is in r²SCAN, PBEsol, LAK (the meta-GGA of Lebeda, Aschebrock and Kümmel), HSE06 and r²SCAN with spin–orbit coupling, all from that structure and any moments, with no further search. Spin–orbit coupling is left out unless it's named. The interpolated bands were cut into sheets at a row of energies, for a thermal mean at 295 K, and Chambers's formula was summed over the electrons' semiclassical orbits on them, without magnetic breakdown. Except in any section on phonons, the scattering isn't calculated. Every state is assumed to have either the same mean free path λ or the same relaxation time, whose size then cancels from the weak-field Hall coefficient.", "definitions": "The Hall tensor R is that of E = (R B) × J, and is negative for electrons. Its mean is a third of its trace. The Hall density is 1/|eR|, from that mean, and counts the carriers only for a single round pocket. ρλ is the resistivity times an equal path, and its mean is that of the mean conductivity. The Hall mobility is the size of the mean R over the mean resistivity, so in an anisotropic metal it mixes directions. It's left out where the anisotropy is extreme, or puts it above the mobility for every choice of axes. The ballistic conductance is per area of the named plane. x lies along a, y in the plane of a and b, and z at right angles to both.", "tests": "Our tests, as shares of a Hall tensor's largest component (or of 0.5e-10 m³/C, if that is more), for assumed scattering: in the main method, finer meshes and sheets moved about 4,000 metals' tensors at 0 K by a median 0.3%, about one in 100 by over 10%, and the worst by 56%. Our own sum over the triangles stands in for the orbits where the usual sheets failed, where ρλ differs over tenfold between directions, or where the tensors at 0 and 295 K lie very far apart. In PBEsol, VASP with BoltzTraP2 repeated 131 cells of up to 8 atoms within a median 2.5% for equal paths and 5% for equal times, though a tenth were over about 20% off, and the worst 73%. The finer settings moved the mean transverse magnetoresistance at 100 T nm by a median 0.3% of itself and up to 20%, where it's over 0.001%. HSE06's k-mesh is twice as coarse as the others', and neither it nor the phonons' meshes were tested.", "lab_check": "Our Hall coefficients missed their lab check, which was fixed beforehand for equal paths. In 15 nonmagnetic compounds at room temperature, two of them silicides and none an aluminide, the main method's differed from the measured ones by a median 59%, with one sign wrong, and 5 of 14 elements' signs were wrong too. For equal times the compounds' differed by 57%, with no sign wrong. With the phonons' own scattering they differed by 39%, with no sign wrong, in the 14 that gave a value. Most of the measurements are of films or were read off figures, and three doubtful ones were left out. Other studies of three of our worst misses, which we looked for only afterwards, differ from those used by up to tenfold and lie nearer to ours, so these figures may overstate our errors up to twofold.", "series": ["Crystals in I4/mmm with 1 Ba, 2 P and 2 X in the primitive cell: Hall coefficients"], "doubts": ["Some of these results are doubtful; see the notes after them."], "with_the_phonons'_scattering": "Its phonons weren't calculated, so its stability is unchecked too.", "Hall_coefficient_at_295_K_for_assumed_scattering_1e-10_m3_C": {"r²SCAN": {"equal_mean_free_paths": {"field along a": -0.896, "field along c": 0.468, "mean": -0.441}, "equal_relaxation_times": {"field along a": 0.517, "field along c": -1.0, "mean": 0.01}}, "PBEsol": {"equal_mean_free_paths": {"field along a": -1.05, "field along c": 0.608, "mean": -0.497}, "equal_relaxation_times": {"field along a": 0.293, "field along c": -0.756, "mean": -0.056}}, "LAK": {"equal_mean_free_paths": {"field along a": -1.26, "field along c": 0.226, "mean": -0.767}, "equal_relaxation_times": {"field along a": 0.39, "field along c": -1.23, "mean": -0.149}}, "HSE06": {"equal_mean_free_paths": {"field along a": -0.179, "field along c": 0.091, "mean": -0.089}, "equal_relaxation_times": {"field along a": 0.852, "field along c": -1.67, "mean": 0.013}}, "r²SCAN with spin–orbit coupling": {"equal_mean_free_paths": {"field along a": -0.08, "field along c": 0.25, "mean": 0.03}, "equal_relaxation_times": {"field along a": 0.33, "field along c": -1.25, "mean": -0.197}}}, "its_mean_for_equal_paths": {"sign": "It's within 0.05e-10 m³/C of zero in at least one method, so its sign is unsure.", "range_across_methods_1e-10_m3_C": 0.797, "as_percent_of_their_mean_size": 220.0}, "from_that_mean": {"r²SCAN": {"sign": "as of electrons", "Hall_density_1e22_per_cm3": 14.1, "Hall_density_per_atom": 2.83, "Hall_mobility_for_each_nm_of_path_cm2_V_s": 0.294}, "PBEsol": {"sign": "as of electrons", "Hall_density_1e22_per_cm3": 12.6, "Hall_density_per_atom": 2.51, "Hall_mobility_for_each_nm_of_path_cm2_V_s": 0.34}, "LAK": {"sign": "as of electrons", "Hall_density_1e22_per_cm3": 8.13, "Hall_density_per_atom": 1.63, "Hall_mobility_for_each_nm_of_path_cm2_V_s": 0.51}, "HSE06": {"sign": "as of electrons", "Hall_density_1e22_per_cm3": 69.9, "Hall_density_per_atom": 14.0, "Hall_mobility_for_each_nm_of_path_cm2_V_s": 0.0585}}, "by_band_in_r²SCAN_for_equal_paths": {"about": "The bands near the Fermi level, upwards in energy, but for those with next to no part. Two that a screw axis sticks together on a face of the zone count as one.", "bands": [{"percent_of_the_conductivity": 65.0, "part_of_the_mean_Hall_coefficient_1e-10_m3_C": 0.286}, {"percent_of_the_conductivity": 35.0, "part_of_the_mean_Hall_coefficient_1e-10_m3_C": -0.728}]}, "magnetoresistance": {"about": "The rise of the resistivity in a field, in % and to no finer than 0.001, for equal paths. It depends only on the field times the path. A mean is over fields and currents along x, y and z. These values have no lab check.", "transverse_mean": {"r²SCAN": {"100 T nm": 0.65, "1000 T nm": 25.0}, "PBEsol": {"100 T nm": 0.77, "1000 T nm": 25.0}, "LAK": {"100 T nm": 0.7, "1000 T nm": 25.0}, "HSE06": {"100 T nm": 0.55, "1000 T nm": 23.0}, "r²SCAN with spin–orbit coupling": {"100 T nm": 0.5, "1000 T nm": 23.0}}, "longitudinal_mean": {"r²SCAN": {"100 T nm": 0.28, "1000 T nm": 11.0}, "PBEsol": {"100 T nm": 0.31, "1000 T nm": 12.0}, "LAK": {"100 T nm": 0.28, "1000 T nm": 11.0}, "HSE06": {"100 T nm": 0.26, "1000 T nm": 11.0}, "r²SCAN with spin–orbit coupling": {"100 T nm": 0.26, "1000 T nm": 11.0}}, "in_r²SCAN_at_100_T_nm": {"field along x": {"current along x": 0.31, "current along y": 0.31, "current along z": 1.2}, "field along y": {"current along x": 0.31, "current along y": 0.31, "current along z": 1.2}, "field along z": {"current along x": 0.45, "current along y": 0.45, "current along z": 0.23}}}, "Fermi_surface": {"r²SCAN": {"rho_lambda_1e-16_ohm_m2": {"along a": 14.6, "along c": 16.0, "mean": 15.0}, "mean_speed_1e5_m_s": 5.71, "ballistic_conductance_1e15_S_m2": {"(001)": 0.468, "(100)": 0.504, "(110)": 0.5, "(101)": 0.506, "(111)": 0.503}}, "PBEsol": {"rho_lambda_1e-16_ohm_m2": {"along a": 14.6, "along c": 14.6, "mean": 14.6}, "mean_speed_1e5_m_s": 5.43, "ballistic_conductance_1e15_S_m2": {"(001)": 0.502, "(100)": 0.512, "(110)": 0.5, "(101)": 0.516, "(111)": 0.505}}, "LAK": {"rho_lambda_1e-16_ohm_m2": {"along a": 14.4, "along c": 16.5, "mean": 15.1}, "mean_speed_1e5_m_s": 5.69, "ballistic_conductance_1e15_S_m2": {"(001)": 0.459, "(100)": 0.51, "(110)": 0.502, "(101)": 0.51, "(111)": 0.504}}, "HSE06": {"rho_lambda_1e-16_ohm_m2": {"along a": 15.1, "along c": 15.7, "mean": 15.3}, "mean_speed_1e5_m_s": 6.54, "ballistic_conductance_1e15_S_m2": {"(001)": 0.467, "(100)": 0.491, "(110)": 0.483, "(101)": 0.494, "(111)": 0.487}}, "r²SCAN with spin–orbit coupling": {"rho_lambda_1e-16_ohm_m2": {"along a": 14.9, "along c": 17.4, "mean": 15.6}, "mean_speed_1e5_m_s": 5.31, "ballistic_conductance_1e15_S_m2": {"(001)": 0.433, "(100)": 0.489, "(110)": 0.483, "(101)": 0.489, "(111)": 0.486}}}, "at_0_K": {"Hall_coefficient_1e-10_m3_C": {"r²SCAN": {"equal_mean_free_paths": {"field along a": -0.951, "field along c": 0.65, "mean": -0.417}, "equal_relaxation_times": {"field along a": 0.467, "field along c": -0.961, "mean": -0.009}}}, "largest_change_of_a_component_with_finer_meshes_and_sheets_in_r²SCAN": {"equal_mean_free_paths": {"1e-10_m3_C": 0.001, "percent_of_the_largest_component": 0.2}, "equal_relaxation_times": {"1e-10_m3_C": 0.002, "percent_of_the_largest_component": 0.2}}}, "copper_calculated_likewise": {"Hall_coefficient_at_295_K_1e-10_m3_C": {"with_the_phonons'_scattering": {"r²SCAN": -0.399, "PBEsol": -0.389, "RPBE": -0.477}, "equal_mean_free_paths": {"r²SCAN": -0.357, "PBEsol": -0.358, "LAK": -0.35, "HSE06": -0.375}, "equal_relaxation_times": {"r²SCAN": -0.452, "PBEsol": -0.453, "LAK": -0.444, "HSE06": -0.472}}, "transverse_magnetoresistance_at_100_T_nm_percent": {"r²SCAN": 0.027, "PBEsol": 0.027, "LAK": 0.027, "HSE06": 0.028}}, "structure_in_r²SCAN": {"conventional_cell": {"lengths_A": [3.9576, 3.9576, 12.7619], "angles_deg": [90.0, 90.0, 90.0]}, "primitive_vectors_A": [[-1.9788, 1.9788, 6.381], [1.9788, -1.9788, 6.381], [1.9788, 1.9788, -6.381]], "fractional_sites": [["Ba", 0.0, 0.0, 0.0], ["Ir", 0.75, 0.25, 0.5], ["Ir", 0.25, 0.75, 0.5], ["P", 0.3504, 0.3504, 0.0], ["P", 0.6496, 0.6496, 0.0]]}, "notes_on_the_results": {"doubts": ["In HSE06 the program warned of a possible lower state, with a gap or unpaired spins, though true metals can get that warning too. None was searched for.", "For a field along at least one axis, the Hall coefficient's sign depends on the scattering."]}, "run_times": ["r²SCAN relaxation of the crystal, with a search for lower electronic states, in our DFT code (5 atoms): 658 s on 32 vCPUs (Intel Xeon).", "r²SCAN Fermi sheets at 295 K, with their orbits in a magnetic field, in our DFT code (5 atoms): 72 s on 16 vCPUs (AMD EPYC).", "r²SCAN Fermi sheets at 0 K, with their orbits in a magnetic field, in our DFT code, 2 runs (5 atoms): 46 to 125 s each on 16 vCPUs (AMD EPYC, Intel Xeon).", "PBEsol Fermi sheets at 295 K, with their orbits in a magnetic field, in our DFT code (5 atoms): 175 s on 16 vCPUs (Intel Xeon).", "LAK Fermi sheets at 295 K, with their orbits in a magnetic field, in our DFT code (5 atoms): 199 s on 16 vCPUs (Intel Xeon).", "HSE06 Fermi sheets at 295 K, with their orbits in a magnetic field, in our DFT code (5 atoms): 143 s on 16 vCPUs (AMD EPYC).", "r²SCAN with spin–orbit coupling Fermi sheets at 295 K, with their orbits in a magnetic field, in our DFT code (5 atoms): 252 s on 16 vCPUs (Intel Xeon)."]}